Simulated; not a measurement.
{"formula": "La2MnGa6", "space_group": "Fm-3m", "property": "magnetocrystalline anisotropy and orbital moments", "method": {"name": "r²SCAN with spin–orbit coupling, by second variation with a local stand-in for r²SCAN's exchange–correlation kernel in the spins' response", "program": "dft", "known_error": "We haven't tested its orbital moments against measurements."}, "notes": ["Orbital moments are means over a site's atoms, within atomic spheres, in second variation, and positive where parallel to the atom's spin.", "The finest k-mesh has 216 points, with 108 empty bands and a smearing of 0.1 eV.", "The remaining notes are on the crystal's structure and ground state.", "r²SCAN can give a metal moments that are too large, or that the real one lacks, and can choose the wrong order."], "values": {"anisotropy_constant_MJ_per_m3": null, "spin_magnetisation_T": 0.17, "orbital_moments_μB": {"spins along a": {"Mn": 0.011}}}, "structure": {"cell": {"a": 9.03}, "sites": [["La", "8c", 0.25, 0.25, 0.25], ["Mn", "4a", 0, 0, 0], ["Ga", "24e", 0.2877, 0, 0]], "relaxed_in": "r²SCAN", "starting_structure": "a calculated one from the Open Quantum Materials Database"}, "ground_state": {"method": "r²SCAN", "program": "dft", "energy_above_hull_meV_per_atom": 5, "magnetic_order": "ferromagnetic"}, "notes_on_the_results": {"notes": ["Spin–orbit coupling is added to the collinear state by second variation. In r²SCAN the spin moments within atomic spheres are La −0.05, Mn 3.41, Ga −0.05 μB.", "The crystal and its order are cubic, so to second order in the coupling no direction is favoured. The fourth-order constant that is left isn't calculated. In a metal it is usually some hundredths of a MJ/m³, but can be much more where an atom has a large orbital moment."]}, "run_times": {"this_property": ["r²SCAN single point with force-theorem magnetic anisotropy (9 atoms, 6×6×6 k-mesh, spin-polarised): 47 s on 4 vCPUs (AMD EPYC)."]}}